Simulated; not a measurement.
{"formula": "C16H8S4Se4", "space_group": "P-1", "property": "band gap", "method": {"name": "HSE06, without phonons or spin–orbit coupling, but for the values that name the coupling", "program": "dft", "known_error": ""}, "notes": ["HSE06's band edges were sought on its k-mesh, at points where the ground state's bands lie at or near their edges, and where its own levels pointed to a narrower gap. So a place that symmetry doesn't fix is usually taken from those bands, and is only rough.", "Coordinates of k are in the reciprocal axes of the conventional cell."], "structure": {"cell": {"a": 6.21, "b": 7.888, "c": 9.637, "alpha": 97.35, "beta": 93.7, "gamma": 91.36}, "sites": [["C", "2i", 0.0329, 0.283, 0.0586], ["C", "2i", 0.0332, 0.2142, 0.9158], ["C", "2i", 0.1603, 0.7687, 0.1578], ["C", "2i", 0.1611, 0.648, 0.9078], ["C", "2i", 0.2483, 0.2087, 0.3975], ["C", "2i", 0.3421, 0.0586, 0.3501], ["C", "2i", 0.3723, 0.3547, 0.3758], ["C", "2i", 0.4404, 0.6861, 0.6875], ["H", "2i", 0.0932, 0.213, 0.4427], ["H", "2i", 0.1696, 0.2824, 0.1339], ["H", "2i", 0.1699, 0.1535, 0.8688], ["H", "2i", 0.324, 0.4853, 0.4018], ["Se", "2i", 0.2266, 0.5292, 0.7322], ["Se", "2i", 0.2313, 0.8329, 0.3529], ["S", "2i", 0.343, 0.6663, 0.0521], ["S", "2i", 0.413, 0.9042, 0.7169]], "relaxed_in": "r²SCAN+rVV10", "starting_structure": "a measured one from the Crystallography Open Database"}, "values": {"band_gap_eV": 3.42, "gap_type": "indirect", "valence_top_at": "near k = (0.24, 0.5, −0.13)", "conduction_bottom_at": "zone-boundary point k = (0.5, 0, −0.5)", "least_direct_gap_eV": 3.49, "least_direct_gap_at": "zone-boundary point k = (0.5, 0, −0.5)", "band_gap_with_spin_orbit_eV": 3.42}, "ground_state": {"method": "r²SCAN+rVV10", "program": "dft", "energy_above_hull_meV_per_atom": 318, "band_gap_eV": 2.69, "magnetic_order": "none"}, "notes_on_the_results": {"notes": ["Spin–orbit coupling doesn't change the gap in r²SCAN on this structure, and so is taken not to change HSE06's."]}, "run_times": {"this_property": ["HSE06 single point with band energies (32 atoms, 24 k-points, bands at 7 k-points): 23 s on 32 vCPUs (AMD EPYC).", "r²SCAN single point, 2 runs (32 atoms): 8 s (24 k-points) and 12 s (90 k-points) on 16 vCPUs (AMD EPYC).", "r²SCAN single point with band energies, 3 runs (32 atoms, 24 k-points): from 10 s (bands at 37 k-points) to 18 s (bands at 93 k-points) on 16 vCPUs (AMD EPYC), summing to 41 s.", "r²SCAN+SOC single point with band energies (32 atoms, 24 k-points, with a search for the band edges over many further k-points): 22 s on 16 vCPUs (AMD EPYC).", "Together these used 34 vCPU-minutes.", "Of these, the runs added for a study of the band edges with spin–orbit coupling (methods run: r²SCAN, r²SCAN+SOC) used 22 vCPU-minutes.", "A calculation may also rest on runs that weren't added for it."]}}